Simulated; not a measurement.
{"formula": "RbSbS2", "space_group": "P-1", "property": "Bader charges", "method": {"name": "r²SCAN+rVV10, with Bader's analysis of the density", "program": "our DFT code", "known_error": "In our tests on over 100 crystals, our DFT code's and VASP's mean charges of an element differed by 0.01 e in the median, and by about 0.3 e at most, in perchlorates, where our DFT code's match a calculation with all the electrons."}, "notes": ["Sites are numbered by element in the order of the structure's list, and are given only where an element's atoms differ by 0.05 e or more.", "A Bader charge is not an oxidation state: in a salt it's usually smaller, and in an alloy it also counts how the atoms share the space.", "Our own script averages the atoms' charges, and gives any maximum of the density on a bond between two like atoms of a non-metal or metalloid to those atoms.", "The values leave out spin–orbit coupling.", "The remaining notes are on the crystal's structure and ground state.", "A measured crystal that otherwise matches it is reported with a distortion to a lower symmetry, which the calculated one lacks.", "The gap in r²SCAN+rVV10 is typically 20 to 30% too narrow, by our tests."], "caution": "The crystal's structure or ground state is in some doubt; see the notes after the results.", "values": {"mean_charges_e": {"Rb": 0.82, "Sb": 1.17, "S": -0.99}, "charges_of_unlike_sites_e": {"S1": -1.01, "S2": -0.96, "S3": -1.03, "S4": -0.97}, "mean_basin_volumes_Å3": {"Rb": 26.7, "Sb": 25.9, "S": 32.2}}, "structure": {"cell": {"a": 6.449, "b": 6.466, "c": 12.098, "alpha": 101.12, "beta": 99.45, "gamma": 103.98}, "sites": [["Rb", "2i", 0.1703, 0.436, 0.3467], ["Rb", "2i", 0.2116, 0.8905, 0.078], ["Sb", "2i", 0.2848, 0.9875, 0.5871], ["Sb", "2i", 0.3054, 0.4164, 0.8462], ["S", "2i", 0.2614, 0.0236, 0.8179], ["S", "2i", 0.2918, 0.3752, 0.6239], ["S", "2i", 0.3053, 0.4224, 0.0921], ["S", "2i", 0.328, 0.983, 0.3666]], "relaxed_in": "r²SCAN+rVV10", "starting_structure": "a measured one from the Crystallography Open Database"}, "ground_state": {"method": "r²SCAN+rVV10", "program": "our DFT code", "energy_above_hull_meV_per_atom": 0, "magnetic_order": "none"}, "notes_on_the_results": {"notes": ["The remaining notes are on the crystal's structure and ground state.", "The crystal's relaxation began in space group P1 with 16 atoms in the primitive cell, and ended within 0.03 Å of the higher symmetry of space group P-1.", "Only estimates put some other structures of this formula higher, so one may still be lower. They rest partly on a stored DFT result in our DFT code's r²SCAN, shifted by a fit to the scale of our DFT code's r²SCAN+rVV10, and partly on a structure that a learned potential relaxed, and DFT didn't."]}, "run_times": {"this_property": ["Our DFT code, r²SCAN+rVV10 single point with Bader charges (16 atoms, 100 k-points): 31 s on 16 vCPUs (AMD EPYC)."]}}